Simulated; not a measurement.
{"formula": "AgInO2", "space_group": "R-3m", "property": "core-level shift in X-ray photoemission", "of": {"line": "Ag 3d", "reference": "silver, in space group 225"}, "method": {"name": "r²SCAN without spin–orbit coupling, with a core electron taken out of one atom in a supercell of 64 atoms, and the valence electrons relaxed (ΔSCF). Our own script subtracts the reference crystal's result", "program": "VASP 6.6.1, with our DFT code and pydefect 0.10.1 for a charged supercell's images", "known_error": "In our tests on 16 lines of oxides with a gap, 11 shifts were 0.4 to 1.5 eV above the measured ones, by 1.1 on average, and the others, which were Ti's and those of the narrow-gap Bi₂O₂Se, were up to 0.8 below them."}, "notes": ["The hole leaves the supercell charged. The screening part includes a correction of +0.41 eV for its periodic images, with the electrons' permittivity of 4.9 to 5.2 that our DFT code gives in r²SCAN.", "Counted from the valence band's top, as the known error's measurements of such crystals are too, a shift tells as much of that top as of the atom's charge. Counted from the Fermi level, as most spectra are, the line would lie higher by up to that top's real distance from the conduction band. The top is r²SCAN's, whose error differs between kinds of state, so a small shift between two crystals with unlike tops may be the functional's.", "A positive shift is a higher binding energy than the reference's. The initial-state part is from the level's depth in the ground state, and the screening part is positive where the hole is screened less well than in the reference. Satellites, vibrations and surfaces are left out.", "The level's depth is from the crystal's own cell, and the screening part from two runs of the supercell with the same settings, with the hole and without. There the hole's atom is a species of its own, and the others may have softer PAW files.", "The reference was calculated at its measured structure.", "The remaining notes are on the crystal's structure and ground state.", "r²SCAN puts Cu's and Ag's filled d levels too high, so such a compound's gap is typically 0.8 to 1.5 eV too narrow, and can close."], "values": {"binding_energy_from_the_valence_band_top_eV": 367.3, "binding_energy_shift_eV": -1.0, "initial_state_part_eV": -1.94, "screening_part_eV": 0.94, "counted_from": "the valence band's top", "reference_counted_from": "the Fermi level"}, "structure": {"cell": {"a": 3.284, "c": 18.951}, "sites": [["Ag", "3a", 0, 0, 0], ["In", "3b", 0, 0, 0.5], ["O", "6c", 0, 0, 0.11]], "relaxed_in": "r²SCAN", "starting_structure": "a measured one from the Crystallography Open Database"}, "ground_state": {"method": "r²SCAN", "program": "our DFT code", "energy_above_hull_meV_per_atom": 0, "magnetic_order": "none"}, "run_times": {"this_property": ["Our DFT code, r²SCAN DFPT permittivity and Born charges with their ground state (4 atoms, 578 k-points, further k-points of its own for the field's response): 30 s on 4 vCPUs (AMD EPYC).", "pydefect, image-charge correction: 2 s on 4 vCPUs (AMD EPYC).", "Its runs, timed or not, include those on its reference."]}}